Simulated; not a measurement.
{"material": "amorphous Nb₀.₈Sn₀.₂O₂.₄ on GaN", "family": "amorphous insulators on GaN and silicon carbide", "design": {"channel": "GaN", "host": "Nb", "guest": "Sn", "share": 0.2, "nitrogen": 0}, "what": "one periodic stack of amorphous Nb₀.₈Sn₀.₂O₂.₄ and GaN(0001), with two interfaces", "formula": "Ga120Nb24Sn6H18N120O81", "method": "Quenched from the melt with the learned potential PET-MAD, and partly relaxed in r²SCAN with the channel's inner planes held. The barriers use this stack's line-up, HSE06 edges for the channel, and dielectric-dependent PBE0 edges for the vibrating glass. The channel is two mirrored halves, whose backs are capped with hydrogen and face each other across a gap.", "check_against_measurements": {"summary": "Barriers for holes were compared with 18 photoemission values from three groups, mostly of simple oxides on GaN. A change of insulator within one group's values was 0.63 eV off, against 1.03 eV for predicting no change, but among the metal oxides alone it was hardly better than predicting no change. Barriers for electrons failed the same check (1.6 eV off, no better than no change), and oxynitrides, the interface's own dipole and the other properties are unchecked.", "properties": {"barrier for holes": {"bar": "missed, with an error in a change of 0.63 eV, where 0.5 was allowed and predicting no change gives 1.03", "least_change_taken_as_resolved": "0.65 eV"}}, "failed": {"barrier for electrons": "an error in a change of 1.63 eV, against a bar of 0.50 and 1.60 for predicting no change"}}, "known_limit": "Against 12 measured cases on GaN and SiC, ten of this method's conduction edges were within about 0.8 eV, as often high as low. MgO's was about 3 eV too low, and that of an oxide of Al and Ti 1.5 eV too high. So a change in the barrier for electrons between insulators was no better than predicting none.", "caveats": ["By our own rule, a cell is partly crystallised if its cations' strongest Bragg peak is over half a perfect crystal's. Glassy ones have 0.15 to 0.4 of it, and some lie between.", "The hybrid's gaps of these glasses can miss those of real films by about 2 eV either way. Silica's is 9.9 eV against a measured 8.9 (Afanas'ev and Stesmans, 2000), and MgO's barriers on GaN are 2.3 eV for holes and 0.1 for electrons, against a measured 1.2 and 2.8 (Supardan and colleagues, 2019)."], "quench_ps": 13.8, "partly_crystallised": false, "strongest_bragg_peak_of_the_cations": 0.435, "barriers_ev": {"electrons": 0.441, "holes": 1.69}, "r2scan_gap_at_one_k_point_ev": 2.09, "largest_force_left_ev_angstrom": 0.115, "structure_from_learned_potential": {"lattice_angstrom": [[9.567, 5.524, 0.0], [-9.567, 5.524, 0.0], [0.0, 0.0, 50.429]], "sites_fractional": [["Ga", 0.995, 0.5008, 0.5561], ["Ga", 0.1686, 0.8358, 0.5591], ["Ga", 0.0025, 0.9984, 0.5588], ["Ga", 0.1657, 0.3422, 0.5578], ["Ga", 0.3352, 0.6707, 0.5563], ["Ga", 0.3335, 0.1694, 0.5589], ["Ga", 0.498, 0.4992, 0.5544], ["Ga", 0.6655, 0.8342, 0.5567], ["Ga", 0.4994, 0.0038, 0.5564], ["Ga", 0.665, 0.3345, 0.5546], ["Ga", 0.8276, 0.6651, 0.5561], ["Ga", 0.8354, 0.1678, 0.555], ["N", 0.165, 0.6682, 0.545], ["N", 0.3306, 0.0022, 0.5442], ["N", 0.166, 0.1721, 0.5463], ["N", 0.3312, 0.5027, 0.5435], ["N", 0.5012, 0.8376, 0.5438], ["N", 0.4957, 0.3315, 0.543], ["N", 0.6638, 0.6687, 0.5425], ["N", 0.836, 0.9988, 0.5448], ["N", 0.6682, 0.1673, 0.5434], ["N", 0.8308, 0.5011, 0.5431], ["N", 0.9999, 0.831, 0.5449], ["N", 0.0004, 0.3372, 0.543], ["Ga", 0.1664, 0.6675, 0.5056], ["Ga", 0.3324, 0.0003, 0.5056], ["Ga", 0.1669, 0.1676, 0.5063], ["Ga", 0.3325, 0.5001, 0.5049], ["Ga", 0.5005, 0.834, 0.5051], ["Ga", 0.4985, 0.3323, 0.5047], ["Ga", 0.6665, 0.6672, 0.5045], ["Ga", 0.8341, 0.9992, 0.5055], ["Ga", 0.6667, 0.1663, 0.5047], ["Ga", 0.8332, 0.5004, 0.5047], ["Ga", 0.0006, 0.8331, 0.5058], ["Ga", 0.0008, 0.3342, 0.5048], ["N", 0.0, 0.5, 0.4922], ["N", 0.1667, 0.8333, 0.4922], ["N", 0.0, 0.0, 0.4922], ["N", 0.1667, 0.3333, 0.4922], ["N", 0.3333, 0.6667, 0.4922], ["N", 0.3333, 0.1667, 0.4922], ["N", 0.5, 0.5, 0.4922], ["N", 0.6667, 0.8333, 0.4922], ["N", 0.5, 0.0, 0.4922], ["N", 0.6667, 0.3333, 0.4922], ["N", 0.8333, 0.6667, 0.4922], ["N", 0.8333, 0.1667, 0.4922], ["Ga", 0.0, 0.5, 0.4534], ["Ga", 0.1667, 0.8333, 0.4534], ["Ga", 0.0, 0.0, 0.4534], ["Ga", 0.1667, 0.3333, 0.4534], ["Ga", 0.3333, 0.6667, 0.4534], ["Ga", 0.3333, 0.1667, 0.4534], ["Ga", 0.5, 0.5, 0.4534], ["Ga", 0.6667, 0.8333, 0.4534], ["Ga", 0.5, 0.0, 0.4534], ["Ga", 0.6667, 0.3333, 0.4534], ["Ga", 0.8333, 0.6667, 0.4534], ["Ga", 0.8333, 0.1667, 0.4534], ["N", 0.1667, 0.6667, 0.4407], ["N", 0.3333, 1.0, 0.4407], ["N", 0.1667, 0.1667, 0.4407], ["N", 0.3333, 0.5, 0.4407], ["N", 0.5, 0.8333, 0.4407], ["N", 0.5, 0.3333, 0.4407], ["N", 0.6667, 0.6667, 0.4407], ["N", 0.8333, 1.0, 0.4407], ["N", 0.6667, 0.1667, 0.4407], ["N", 0.8333, 0.5, 0.4407], ["N", 0.0, 0.8333, 0.4407], ["N", 1.0, 0.3333, 0.4407], ["Ga", 0.1667, 0.6667, 0.4019], ["Ga", 0.3333, 1.0, 0.4019], ["Ga", 0.1667, 0.1667, 0.4019], ["Ga", 0.3333, 0.5, 0.4019], ["Ga", 0.5, 0.8333, 0.4019], ["Ga", 0.5, 0.3333, 0.4019], ["Ga", 0.6667, 0.6667, 0.4019], ["Ga", 0.8333, 1.0, 0.4019], ["Ga", 0.6667, 0.1667, 0.4019], ["Ga", 0.8333, 0.5, 0.4019], ["Ga", 0.0, 0.8333, 0.4019], ["Ga", 1.0, 0.3333, 0.4019], ["N", 0.0, 0.5, 0.3892], ["N", 0.1667, 0.8333, 0.3892], ["N", 0.0, 0.0, 0.3892], ["N", 0.1667, 0.3333, 0.3892], ["N", 0.3333, 0.6667, 0.3892], ["N", 0.3333, 0.1667, 0.3892], ["N", 0.5, 0.5, 0.3892], ["N", 0.6667, 0.8333, 0.3892], ["N", 0.5, 0.0, 0.3892], ["N", 0.6667, 0.3333, 0.3892], ["N", 0.8333, 0.6667, 0.3892], ["N", 0.8333, 0.1667, 0.3892], ["Ga", 0.0, 0.5, 0.3504], ["Ga", 0.1667, 0.8333, 0.3504], ["Ga", 0.0, 0.0, 0.3504], ["Ga", 0.1667, 0.3333, 0.3504], ["Ga", 0.3333, 0.6667, 0.3504], ["Ga", 0.3333, 0.1667, 0.3504], ["Ga", 0.5, 0.5, 0.3504], ["Ga", 0.6667, 0.8333, 0.3504], ["Ga", 0.5, 0.0, 0.3504], ["Ga", 0.6667, 0.3333, 0.3504], ["Ga", 0.8333, 0.6667, 0.3504], ["Ga", 0.8333, 0.1667, 0.3504], ["N", 0.1667, 0.6667, 0.3377], ["N", 0.3333, 1.0, 0.3377], ["N", 0.1667, 0.1667, 0.3377], ["N", 0.3333, 0.5, 0.3377], ["N", 0.5, 0.8333, 0.3377], ["N", 0.5, 0.3333, 0.3377], ["N", 0.6667, 0.6667, 0.3377], ["N", 0.8333, 1.0, 0.3377], ["N", 0.6667, 0.1667, 0.3377], ["N", 0.8333, 0.5, 0.3377], ["N", 0.0, 0.8333, 0.3377], ["N", 1.0, 0.3333, 0.3377], ["H", 0.3333, 1.0, 0.3175], ["H", 0.1667, 0.1667, 0.3175], ["H", 0.3333, 0.5, 0.3175], ["H", 0.5, 0.8333, 0.3175], ["H", 0.6667, 0.6667, 0.3175], ["H", 0.6667, 0.1667, 0.3175], ["H", 0.8333, 0.5, 0.3175], ["H", 0.0, 0.8333, 0.3175], ["H", 1.0, 0.3333, 0.3175], ["Ga", 0.9997, 0.4952, 0.0008], ["Ga", 0.1676, 0.8327, 0.0014], ["Ga", 0.0004, 0.9978, 0.9997], ["Ga", 0.1686, 0.3319, 0.0003], ["Ga", 0.3365, 0.6684, 0.9999], ["Ga", 0.3329, 0.1684, 0.9999], ["Ga", 0.4999, 0.5013, 0.0003], ["Ga", 0.6697, 0.8334, 0.0005], ["Ga", 0.5003, 0.0027, 0.0009], ["Ga", 0.6698, 0.3358, 0.9994], ["Ga", 0.8336, 0.666, 0.0008], ["Ga", 0.8312, 0.1635, 0.9968], ["N", 0.1665, 0.663, 0.0125], ["N", 0.3327, 0.0019, 0.0134], ["N", 0.1652, 0.1634, 0.0128], ["N", 0.3334, 0.5015, 0.0131], ["N", 0.5033, 0.8364, 0.0129], ["N", 0.503, 0.3356, 0.0124], ["N", 0.6669, 0.6655, 0.0134], ["N", 0.835, 0.0021, 0.012], ["N", 0.6695, 0.1688, 0.0122], ["N", 0.8349, 0.5002, 0.0128], ["N", 0.0011, 0.8321, 0.0131], ["N", 0.9985, 0.3268, 0.0121], ["Ga", 0.1668, 0.6658, 0.0514], ["Ga", 0.3335, 0.0008, 0.0516], ["Ga", 0.1665, 0.1659, 0.0513], ["Ga", 0.3334, 0.5003, 0.0514], ["Ga", 0.5006, 0.8338, 0.0514], ["Ga", 0.5008, 0.3338, 0.0511], ["Ga", 0.6665, 0.6664, 0.0516], ["Ga", 0.8338, 0.0012, 0.0509], ["Ga", 0.6679, 0.1672, 0.0509], ["Ga", 0.8332, 0.4999, 0.0514], ["Ga", 0.0002, 0.8335, 0.0516], ["Ga", 0.9994, 0.3313, 0.0509], ["N", 0.0, 0.5, 0.0642], ["N", 0.1667, 0.8333, 0.0642], ["N", 0.0, 0.0, 0.0642], ["N", 0.1667, 0.3333, 0.0642], ["N", 0.3333, 0.6667, 0.0642], ["N", 0.3333, 0.1667, 0.0642], ["N", 0.5, 0.5, 0.0642], ["N", 0.6667, 0.8333, 0.0642], ["N", 0.5, 0.0, 0.0642], ["N", 0.6667, 0.3333, 0.0642], ["N", 0.8333, 0.6667, 0.0642], ["N", 0.8333, 0.1667, 0.0642], ["Ga", 0.0, 0.5, 0.103], ["Ga", 0.1667, 0.8333, 0.103], ["Ga", 0.0, 0.0, 0.103], ["Ga", 0.1667, 0.3333, 0.103], ["Ga", 0.3333, 0.6667, 0.103], ["Ga", 0.3333, 0.1667, 0.103], ["Ga", 0.5, 0.5, 0.103], ["Ga", 0.6667, 0.8333, 0.103], ["Ga", 0.5, 0.0, 0.103], ["Ga", 0.6667, 0.3333, 0.103], ["Ga", 0.8333, 0.6667, 0.103], ["Ga", 0.8333, 0.1667, 0.103], ["N", 0.1667, 0.6667, 0.1157], ["N", 0.3333, 1.0, 0.1157], ["N", 0.1667, 0.1667, 0.1157], ["N", 0.3333, 0.5, 0.1157], ["N", 0.5, 0.8333, 0.1157], ["N", 0.5, 0.3333, 0.1157], ["N", 0.6667, 0.6667, 0.1157], ["N", 0.8333, 1.0, 0.1157], ["N", 0.6667, 0.1667, 0.1157], ["N", 0.8333, 0.5, 0.1157], ["N", 0.0, 0.8333, 0.1157], ["N", 1.0, 0.3333, 0.1157], ["Ga", 0.1667, 0.6667, 0.1545], ["Ga", 0.3333, 1.0, 0.1545], ["Ga", 0.1667, 0.1667, 0.1545], ["Ga", 0.3333, 0.5, 0.1545], ["Ga", 0.5, 0.8333, 0.1545], ["Ga", 0.5, 0.3333, 0.1545], ["Ga", 0.6667, 0.6667, 0.1545], ["Ga", 0.8333, 1.0, 0.1545], ["Ga", 0.6667, 0.1667, 0.1545], ["Ga", 0.8333, 0.5, 0.1545], ["Ga", 0.0, 0.8333, 0.1545], ["Ga", 1.0, 0.3333, 0.1545], ["N", 0.0, 0.5, 0.1672], ["N", 0.1667, 0.8333, 0.1672], ["N", 0.0, 0.0, 0.1672], ["N", 0.1667, 0.3333, 0.1672], ["N", 0.3333, 0.6667, 0.1672], ["N", 0.3333, 0.1667, 0.1672], ["N", 0.5, 0.5, 0.1672], ["N", 0.6667, 0.8333, 0.1672], ["N", 0.5, 0.0, 0.1672], ["N", 0.6667, 0.3333, 0.1672], ["N", 0.8333, 0.6667, 0.1672], ["N", 0.8333, 0.1667, 0.1672], ["Ga", 0.0, 0.5, 0.206], ["Ga", 0.1667, 0.8333, 0.206], ["Ga", 0.0, 0.0, 0.206], ["Ga", 0.1667, 0.3333, 0.206], ["Ga", 0.3333, 0.6667, 0.206], ["Ga", 0.3333, 0.1667, 0.206], ["Ga", 0.5, 0.5, 0.206], ["Ga", 0.6667, 0.8333, 0.206], ["Ga", 0.5, 0.0, 0.206], ["Ga", 0.6667, 0.3333, 0.206], ["Ga", 0.8333, 0.6667, 0.206], ["Ga", 0.8333, 0.1667, 0.206], ["N", 0.1667, 0.6667, 0.2187], ["N", 0.3333, 1.0, 0.2187], ["N", 0.1667, 0.1667, 0.2187], ["N", 0.3333, 0.5, 0.2187], ["N", 0.5, 0.8333, 0.2187], ["N", 0.5, 0.3333, 0.2187], ["N", 0.6667, 0.6667, 0.2187], ["N", 0.8333, 1.0, 0.2187], ["N", 0.6667, 0.1667, 0.2187], ["N", 0.8333, 0.5, 0.2187], ["N", 0.0, 0.8333, 0.2187], ["N", 1.0, 0.3333, 0.2187], ["H", 0.3333, 1.0, 0.2389], ["H", 0.1667, 0.1667, 0.2389], ["H", 0.3333, 0.5, 0.2389], ["H", 0.5, 0.8333, 0.2389], ["H", 0.6667, 0.6667, 0.2389], ["H", 0.6667, 0.1667, 0.2389], ["H", 0.8333, 0.5, 0.2389], ["H", 0.0, 0.8333, 0.2389], ["H", 1.0, 0.3333, 0.2389], ["O", 0.0993, 0.4765, 0.8116], ["O", 0.8641, 0.933, 0.7807], ["Nb", 0.3954, 0.9397, 0.8134], ["Nb", 0.5159, 0.2013, 0.6164], ["O", 0.0505, 0.9911, 0.6899], ["Nb", 0.9685, 0.4296, 0.8411], ["O", 0.1986, 0.3333, 0.9649], ["O", 0.8548, 0.616, 0.6827], ["O", 0.3257, 0.0501, 0.8288], ["O", 0.6838, 0.8169, 0.9644], ["O", 0.3493, 0.0235, 0.6348], ["Sn", 0.3737, 0.8649, 0.6179], ["O", 0.4941, 0.94, 0.8421], ["O", 0.9601, 0.4756, 0.5927], ["O", 0.0565, 0.8504, 0.6487], ["O", 0.3616, 0.9945, 0.9213], ["O", 0.569, 0.3441, 0.6426], ["O", 0.6617, 0.8163, 0.5937], ["O", 0.3722, 0.5261, 0.9207], ["Nb", 0.0059, 0.0891, 0.6659], ["O", 0.145, 0.1145, 0.8715], ["O", 0.487, 0.5175, 0.9637], ["O", 0.8334, 0.6762, 0.9644], ["O", 0.9034, 0.5177, 0.8174], ["O", 0.4489, 0.3084, 0.9203], ["Nb", 0.9739, 0.3403, 0.612], ["O", 0.6466, 0.9011, 0.7464], ["Nb", 0.0483, 0.6331, 0.7912], ["Nb", 0.17, 0.9869, 0.8543], ["Sn", 0.7041, 0.0535, 0.851], ["O", 0.4811, 0.0139, 0.9648], ["O", 0.1383, 0.7618, 0.7019], ["O", 0.8507, 0.1819, 0.7673], ["Nb", 0.518, 0.6729, 0.9403], ["O", 0.0978, 0.7382, 0.7565], ["O", 0.5256, 0.9027, 0.6463], ["O", 0.8928, 0.0634, 0.8592], ["Nb", 0.3298, 0.8448, 0.9424], ["Nb", 0.1144, 0.6136, 0.7287], ["O", 0.4873, 0.5012, 0.5907], ["O", 0.7439, 0.1721, 0.6833], ["O", 0.1639, 0.252, 0.9131], ["Sn", 0.9479, 0.3409, 0.6749], ["O", 0.1958, 0.8511, 0.5963], ["Nb", 0.6338, 0.651, 0.6092], ["Nb", 0.0211, 0.2041, 0.8878], ["O", 0.158, 0.3939, 0.5945], ["O", 0.1903, 0.7002, 0.9174], ["Nb", 0.3182, 0.3474, 0.9371], ["O", 0.9031, 0.1975, 0.6421], ["Nb", 0.8547, 0.8172, 0.9419], ["O", 0.7215, 0.6499, 0.6414], ["O", 0.7774, 0.6401, 0.5912], ["O", 0.8117, 0.9624, 0.6607], ["Nb", 0.7078, 0.0285, 0.9235], ["Nb", 0.2858, 0.5554, 0.6235], ["Nb", 0.6986, 0.0547, 0.654], ["O", 0.8945, 0.4964, 0.9163], ["Sn", 0.758, 0.5013, 0.6509], ["O", 0.8458, 0.9833, 0.9192], ["Nb", 0.8386, 0.3402, 0.9396], ["O", 0.6597, 0.1886, 0.9224], ["O", 0.2775, 0.6362, 0.7311], ["O", 0.1935, 0.8277, 0.9653], ["O", 0.9655, 0.4465, 0.9652], ["O", 0.3472, 0.691, 0.5929], ["O", 0.6569, 0.1641, 0.6308], ["O", 0.726, 0.9694, 0.8171], ["O", 0.4539, 0.5918, 0.6355], ["O", 0.3695, 0.705, 0.9638], ["O", 0.0197, 0.4909, 0.7646], ["Nb", 0.0327, 0.6702, 0.9001], ["O", 0.9599, 0.7768, 0.9151], ["O", 0.6785, 0.331, 0.9621], ["O", 0.1429, 0.8398, 0.8748], ["O", 0.6709, 0.7005, 0.9213], ["O", 0.0355, 0.9751, 0.5942], ["O", 0.1209, 0.4218, 0.6428], ["O", 0.8004, 0.2588, 0.8439], ["O", 0.0054, 0.5611, 0.8677], ["O", 0.0306, 0.2116, 0.8101], ["O", 0.5296, 0.8585, 0.9285], ["O", 0.9792, 0.9621, 0.9637], ["O", 0.8761, 0.1862, 0.5908], ["O", 0.9366, 0.8025, 0.7254], ["Nb", 0.1555, 0.9785, 0.6206], ["Sn", 0.9273, 0.015, 0.8192], ["O", 0.2569, 0.6912, 0.6389], ["O", 0.0434, 0.238, 0.6875], ["O", 0.1667, 0.3341, 0.7609], ["O", 0.8042, 0.1548, 0.9593], ["O", 0.6578, 0.0144, 0.888], ["Nb", 0.0038, 0.795, 0.689], ["Nb", 0.985, 0.855, 0.7617], ["Nb", 0.0385, 0.3258, 0.7805], ["O", 0.0173, 0.9117, 0.8318], ["O", 0.3389, 0.1596, 0.5959], ["O", 0.1419, 0.127, 0.6397], ["O", 0.1417, 0.0033, 0.7669], ["O", 0.5344, 0.9991, 0.7877], ["Nb", 0.7137, 0.9964, 0.7744], ["O", 0.2306, 0.7685, 0.8069], ["O", 0.9411, 0.7239, 0.7913], ["O", 0.3495, 0.2001, 0.9639], ["Sn", 0.4911, 0.1794, 0.941], ["O", 0.4981, 0.0163, 0.5927], ["O", 0.9988, 0.4655, 0.7057], ["O", 0.9059, 0.2435, 0.9108], ["O", 0.8873, 0.4292, 0.6457], ["O", 0.6323, 0.3143, 0.5903], ["O", 0.0723, 0.3507, 0.866]]}, "structure_after_r2scan": {"lattice_angstrom": [[9.567, 5.524, 0.0], [-9.567, 5.524, 0.0], [0.0, 0.0, 50.429]], "sites_fractional": [["Ga", 0.995, 0.4996, 0.5561], ["Ga", 0.1688, 0.8349, 0.559], ["Ga", 0.0031, 0.9977, 0.5586], ["Ga", 0.1662, 0.3417, 0.5575], ["Ga", 0.3353, 0.6698, 0.5562], ["Ga", 0.3337, 0.1683, 0.5591], ["Ga", 0.498, 0.4989, 0.5544], ["Ga", 0.6657, 0.8332, 0.5566], ["Ga", 0.4997, 0.0029, 0.5562], ["Ga", 0.6646, 0.3334, 0.5544], ["Ga", 0.8273, 0.6639, 0.5562], ["Ga", 0.8361, 0.1671, 0.5548], ["N", 0.1652, 0.6674, 0.545], ["N", 0.331, 0.0017, 0.5442], ["N", 0.1666, 0.1715, 0.5462], ["N", 0.3315, 0.5024, 0.5434], ["N", 0.5014, 0.8368, 0.5437], ["N", 0.4956, 0.3311, 0.543], ["N", 0.6641, 0.668, 0.5425], ["N", 0.8364, 0.998, 0.5447], ["N", 0.6687, 0.1666, 0.5433], ["N", 0.8309, 0.5003, 0.5431], ["N", 1.0, 0.8301, 0.5449], ["N", 0.0009, 0.3367, 0.5429], ["Ga", 0.1664, 0.6674, 0.5056], ["Ga", 0.3325, 0.0003, 0.5056], ["Ga", 0.1671, 0.1676, 0.5062], ["Ga", 0.3326, 0.5002, 0.5048], ["Ga", 0.5006, 0.834, 0.5051], ["Ga", 0.4984, 0.3322, 0.5047], ["Ga", 0.6666, 0.6672, 0.5045], ["Ga", 0.8341, 0.9991, 0.5054], ["Ga", 0.6667, 0.1662, 0.5047], ["Ga", 0.8332, 0.5004, 0.5047], ["Ga", 0.0005, 0.8328, 0.5058], ["Ga", 0.0008, 0.3343, 0.5047], ["N", 0.0, 0.5, 0.4922], ["N", 0.1667, 0.8333, 0.4922], ["N", 0.0, 0.0, 0.4922], ["N", 0.1667, 0.3333, 0.4922], ["N", 0.3333, 0.6667, 0.4922], ["N", 0.3333, 0.1667, 0.4922], ["N", 0.5, 0.5, 0.4922], ["N", 0.6667, 0.8333, 0.4922], ["N", 0.5, 0.0, 0.4922], ["N", 0.6667, 0.3333, 0.4922], ["N", 0.8333, 0.6667, 0.4922], ["N", 0.8333, 0.1667, 0.4922], ["Ga", 0.0, 0.5, 0.4534], ["Ga", 0.1667, 0.8333, 0.4534], ["Ga", 0.0, 0.0, 0.4534], ["Ga", 0.1667, 0.3333, 0.4534], ["Ga", 0.3333, 0.6667, 0.4534], ["Ga", 0.3333, 0.1667, 0.4534], ["Ga", 0.5, 0.5, 0.4534], ["Ga", 0.6667, 0.8333, 0.4534], ["Ga", 0.5, 0.0, 0.4534], ["Ga", 0.6667, 0.3333, 0.4534], ["Ga", 0.8333, 0.6667, 0.4534], ["Ga", 0.8333, 0.1667, 0.4534], ["N", 0.1667, 0.6667, 0.4407], ["N", 0.3333, 1.0, 0.4407], ["N", 0.1667, 0.1667, 0.4407], ["N", 0.3333, 0.5, 0.4407], ["N", 0.5, 0.8333, 0.4407], ["N", 0.5, 0.3333, 0.4407], ["N", 0.6667, 0.6667, 0.4407], ["N", 0.8333, 1.0, 0.4407], ["N", 0.6667, 0.1667, 0.4407], ["N", 0.8333, 0.5, 0.4407], ["N", 0.0, 0.8333, 0.4407], ["N", 1.0, 0.3333, 0.4407], ["Ga", 0.1667, 0.6667, 0.4019], ["Ga", 0.3333, 1.0, 0.4019], ["Ga", 0.1667, 0.1667, 0.4019], ["Ga", 0.3333, 0.5, 0.4019], ["Ga", 0.5, 0.8333, 0.4019], ["Ga", 0.5, 0.3333, 0.4019], ["Ga", 0.6667, 0.6667, 0.4019], ["Ga", 0.8333, 1.0, 0.4019], ["Ga", 0.6667, 0.1667, 0.4019], ["Ga", 0.8333, 0.5, 0.4019], ["Ga", 0.0, 0.8333, 0.4019], ["Ga", 1.0, 0.3333, 0.4019], ["N", 0.0, 0.5, 0.3892], ["N", 0.1667, 0.8333, 0.3892], ["N", 0.0, 0.0, 0.3892], ["N", 0.1667, 0.3333, 0.3892], ["N", 0.3333, 0.6667, 0.3892], ["N", 0.3333, 0.1667, 0.3892], ["N", 0.5, 0.5, 0.3892], ["N", 0.6667, 0.8333, 0.3892], ["N", 0.5, 0.0, 0.3892], ["N", 0.6667, 0.3333, 0.3892], ["N", 0.8333, 0.6667, 0.3892], ["N", 0.8333, 0.1667, 0.3892], ["Ga", 0.0, 0.5, 0.3504], ["Ga", 0.1667, 0.8333, 0.3504], ["Ga", 0.0, 0.0, 0.3504], ["Ga", 0.1667, 0.3333, 0.3504], ["Ga", 0.3333, 0.6667, 0.3504], ["Ga", 0.3333, 0.1667, 0.3504], ["Ga", 0.5, 0.5, 0.3504], ["Ga", 0.6667, 0.8333, 0.3504], ["Ga", 0.5, 0.0, 0.3504], ["Ga", 0.6667, 0.3333, 0.3504], ["Ga", 0.8333, 0.6667, 0.3504], ["Ga", 0.8333, 0.1667, 0.3504], ["N", 0.1667, 0.6667, 0.3377], ["N", 0.3333, 1.0, 0.3377], ["N", 0.1667, 0.1667, 0.3377], ["N", 0.3333, 0.5, 0.3377], ["N", 0.5, 0.8333, 0.3377], ["N", 0.5, 0.3333, 0.3377], ["N", 0.6667, 0.6667, 0.3377], ["N", 0.8333, 1.0, 0.3377], ["N", 0.6667, 0.1667, 0.3377], ["N", 0.8333, 0.5, 0.3377], ["N", 0.0, 0.8333, 0.3377], ["N", 1.0, 0.3333, 0.3377], ["H", 0.3333, 1.0, 0.3175], ["H", 0.1667, 0.1667, 0.3175], ["H", 0.3333, 0.5, 0.3175], ["H", 0.5, 0.8333, 0.3175], ["H", 0.6667, 0.6667, 0.3175], ["H", 0.6667, 0.1667, 0.3175], ["H", 0.8333, 0.5, 0.3175], ["H", 0.0, 0.8333, 0.3175], ["H", 1.0, 0.3333, 0.3175], ["Ga", 0.9996, 0.4941, 0.0006], ["Ga", 0.1685, 0.8321, 0.0012], ["Ga", 0.0006, 0.9971, 0.9992], ["Ga", 0.1689, 0.3315, 0.0001], ["Ga", 0.337, 0.668, 0.9998], ["Ga", 0.333, 0.168, 0.9999], ["Ga", 0.5004, 0.5014, 0.0002], ["Ga", 0.6706, 0.8343, 0.9995], ["Ga", 0.5005, 0.0018, 0.0007], ["Ga", 0.6694, 0.3346, 0.9993], ["Ga", 0.8339, 0.6657, 0.0008], ["Ga", 0.8309, 0.1623, 0.9975], ["N", 0.1669, 0.6623, 0.0124], ["N", 0.3333, 0.0015, 0.0132], ["N", 0.1653, 0.1629, 0.0126], ["N", 0.334, 0.5011, 0.0129], ["N", 0.504, 0.8358, 0.0125], ["N", 0.5031, 0.3356, 0.0122], ["N", 0.6675, 0.6668, 0.0129], ["N", 0.8357, 0.0009, 0.0119], ["N", 0.6692, 0.168, 0.0123], ["N", 0.8349, 0.4996, 0.0125], ["N", 0.0017, 0.8317, 0.0128], ["N", 0.9989, 0.3263, 0.0121], ["Ga", 0.1668, 0.6657, 0.0514], ["Ga", 0.3335, 0.0007, 0.0516], ["Ga", 0.1662, 0.1658, 0.0512], ["Ga", 0.3333, 0.5003, 0.0514], ["Ga", 0.5009, 0.8338, 0.0513], ["Ga", 0.5007, 0.3338, 0.0511], ["Ga", 0.6665, 0.6668, 0.0514], ["Ga", 0.8338, 0.0008, 0.0509], ["Ga", 0.6677, 0.1671, 0.0511], ["Ga", 0.8332, 0.4998, 0.0514], ["Ga", 0.0003, 0.8336, 0.0515], ["Ga", 0.9995, 0.3313, 0.051], ["N", 0.0, 0.5, 0.0642], ["N", 0.1667, 0.8333, 0.0642], ["N", 0.0, 0.0, 0.0642], ["N", 0.1667, 0.3333, 0.0642], ["N", 0.3333, 0.6667, 0.0642], ["N", 0.3333, 0.1667, 0.0642], ["N", 0.5, 0.5, 0.0642], ["N", 0.6667, 0.8333, 0.0642], ["N", 0.5, 0.0, 0.0642], ["N", 0.6667, 0.3333, 0.0642], ["N", 0.8333, 0.6667, 0.0642], ["N", 0.8333, 0.1667, 0.0642], ["Ga", 0.0, 0.5, 0.103], ["Ga", 0.1667, 0.8333, 0.103], ["Ga", 0.0, 0.0, 0.103], ["Ga", 0.1667, 0.3333, 0.103], ["Ga", 0.3333, 0.6667, 0.103], ["Ga", 0.3333, 0.1667, 0.103], ["Ga", 0.5, 0.5, 0.103], ["Ga", 0.6667, 0.8333, 0.103], ["Ga", 0.5, 0.0, 0.103], ["Ga", 0.6667, 0.3333, 0.103], ["Ga", 0.8333, 0.6667, 0.103], ["Ga", 0.8333, 0.1667, 0.103], ["N", 0.1667, 0.6667, 0.1157], ["N", 0.3333, 1.0, 0.1157], ["N", 0.1667, 0.1667, 0.1157], ["N", 0.3333, 0.5, 0.1157], ["N", 0.5, 0.8333, 0.1157], ["N", 0.5, 0.3333, 0.1157], ["N", 0.6667, 0.6667, 0.1157], ["N", 0.8333, 1.0, 0.1157], ["N", 0.6667, 0.1667, 0.1157], ["N", 0.8333, 0.5, 0.1157], ["N", 0.0, 0.8333, 0.1157], ["N", 1.0, 0.3333, 0.1157], ["Ga", 0.1667, 0.6667, 0.1545], ["Ga", 0.3333, 1.0, 0.1545], ["Ga", 0.1667, 0.1667, 0.1545], ["Ga", 0.3333, 0.5, 0.1545], ["Ga", 0.5, 0.8333, 0.1545], ["Ga", 0.5, 0.3333, 0.1545], ["Ga", 0.6667, 0.6667, 0.1545], ["Ga", 0.8333, 1.0, 0.1545], ["Ga", 0.6667, 0.1667, 0.1545], ["Ga", 0.8333, 0.5, 0.1545], ["Ga", 0.0, 0.8333, 0.1545], ["Ga", 1.0, 0.3333, 0.1545], ["N", 0.0, 0.5, 0.1672], ["N", 0.1667, 0.8333, 0.1672], ["N", 0.0, 0.0, 0.1672], ["N", 0.1667, 0.3333, 0.1672], ["N", 0.3333, 0.6667, 0.1672], ["N", 0.3333, 0.1667, 0.1672], ["N", 0.5, 0.5, 0.1672], ["N", 0.6667, 0.8333, 0.1672], ["N", 0.5, 0.0, 0.1672], ["N", 0.6667, 0.3333, 0.1672], ["N", 0.8333, 0.6667, 0.1672], ["N", 0.8333, 0.1667, 0.1672], ["Ga", 0.0, 0.5, 0.206], ["Ga", 0.1667, 0.8333, 0.206], ["Ga", 0.0, 0.0, 0.206], ["Ga", 0.1667, 0.3333, 0.206], ["Ga", 0.3333, 0.6667, 0.206], ["Ga", 0.3333, 0.1667, 0.206], ["Ga", 0.5, 0.5, 0.206], ["Ga", 0.6667, 0.8333, 0.206], ["Ga", 0.5, 0.0, 0.206], ["Ga", 0.6667, 0.3333, 0.206], ["Ga", 0.8333, 0.6667, 0.206], ["Ga", 0.8333, 0.1667, 0.206], ["N", 0.1667, 0.6667, 0.2187], ["N", 0.3333, 1.0, 0.2187], ["N", 0.1667, 0.1667, 0.2187], ["N", 0.3333, 0.5, 0.2187], ["N", 0.5, 0.8333, 0.2187], ["N", 0.5, 0.3333, 0.2187], ["N", 0.6667, 0.6667, 0.2187], ["N", 0.8333, 1.0, 0.2187], ["N", 0.6667, 0.1667, 0.2187], ["N", 0.8333, 0.5, 0.2187], ["N", 0.0, 0.8333, 0.2187], ["N", 1.0, 0.3333, 0.2187], ["H", 0.3333, 1.0, 0.2389], ["H", 0.1667, 0.1667, 0.2389], ["H", 0.3333, 0.5, 0.2389], ["H", 0.5, 0.8333, 0.2389], ["H", 0.6667, 0.6667, 0.2389], ["H", 0.6667, 0.1667, 0.2389], ["H", 0.8333, 0.5, 0.2389], ["H", 0.0, 0.8333, 0.2389], ["H", 1.0, 0.3333, 0.2389], ["O", 0.0943, 0.4595, 0.813], ["O", 0.8619, 0.9195, 0.7813], ["Nb", 0.3935, 0.9226, 0.8151], ["Nb", 0.5188, 0.1985, 0.6165], ["O", 0.0467, 0.9844, 0.6899], ["Nb", 0.9617, 0.4088, 0.8419], ["O", 0.2003, 0.334, 0.9646], ["O", 0.8609, 0.6127, 0.6822], ["O", 0.3326, 0.0393, 0.8308], ["O", 0.6875, 0.8286, 0.9628], ["O", 0.3521, 0.022, 0.6344], ["Sn", 0.3733, 0.8615, 0.6176], ["O", 0.4907, 0.9145, 0.8436], ["O", 0.9613, 0.4722, 0.5926], ["O", 0.064, 0.85, 0.6489], ["O", 0.3613, 0.9917, 0.9212], ["O", 0.573, 0.3425, 0.6427], ["O", 0.6627, 0.8151, 0.5936], ["O", 0.3733, 0.5221, 0.9201], ["Nb", 0.0045, 0.086, 0.6664], ["O", 0.1347, 0.0938, 0.8731], ["O", 0.4908, 0.5194, 0.9635], ["O", 0.829, 0.6742, 0.9641], ["O", 0.8973, 0.4995, 0.8182], ["O", 0.4513, 0.306, 0.9206], ["Nb", 0.9759, 0.3374, 0.6119], ["O", 0.6422, 0.8836, 0.7481], ["Nb", 0.042, 0.6183, 0.7923], ["Nb", 0.1707, 0.9766, 0.8545], ["Sn", 0.7002, 0.0342, 0.8517], ["O", 0.4817, 0.0088, 0.9645], ["O", 0.1426, 0.7573, 0.7024], ["O", 0.8448, 0.1685, 0.7679], ["Nb", 0.5161, 0.6699, 0.9396], ["O", 0.0945, 0.7264, 0.7576], ["O", 0.5256, 0.9033, 0.6459], ["O", 0.8843, 0.0376, 0.8594], ["Nb", 0.3282, 0.8396, 0.9418], ["Nb", 0.1112, 0.6064, 0.729], ["O", 0.4871, 0.5019, 0.5906], ["O", 0.744, 0.1738, 0.6826], ["O", 0.1627, 0.2428, 0.9136], ["Sn", 0.9484, 0.3389, 0.6746], ["O", 0.1965, 0.849, 0.5962], ["Nb", 0.6339, 0.6503, 0.6094], ["Nb", 0.0092, 0.1771, 0.8905], ["O", 0.1602, 0.3922, 0.5943], ["O", 0.1882, 0.6953, 0.9169], ["Nb", 0.3187, 0.3434, 0.9371], ["O", 0.9055, 0.1952, 0.6421], ["Nb", 0.8556, 0.8146, 0.9415], ["O", 0.7256, 0.6505, 0.6415], ["O", 0.7763, 0.6367, 0.5912], ["O", 0.8107, 0.9602, 0.6605], ["Nb", 0.7075, 0.023, 0.9253], ["Nb", 0.2883, 0.552, 0.6234], ["Nb", 0.6994, 0.0532, 0.6537], ["O", 0.8899, 0.4914, 0.9167], ["Sn", 0.7618, 0.5013, 0.6505], ["O", 0.8556, 0.9905, 0.9174], ["Nb", 0.8398, 0.3348, 0.9396], ["O", 0.659, 0.1806, 0.9231], ["O", 0.2711, 0.6214, 0.7311], ["O", 0.1944, 0.8246, 0.9651], ["O", 0.9661, 0.4432, 0.9652], ["O", 0.3489, 0.6898, 0.5928], ["O", 0.6628, 0.1638, 0.6296], ["O", 0.7202, 0.9485, 0.8177], ["O", 0.4583, 0.5948, 0.6355], ["O", 0.3701, 0.7027, 0.9635], ["O", 0.0183, 0.4798, 0.7654], ["Nb", 0.0281, 0.6598, 0.8999], ["O", 0.959, 0.771, 0.9149], ["O", 0.6758, 0.3249, 0.9621], ["O", 0.1332, 0.8212, 0.8733], ["O", 0.6725, 0.7037, 0.9207], ["O", 0.0381, 0.9748, 0.594], ["O", 0.124, 0.4192, 0.6429], ["O", 0.7913, 0.2375, 0.8426], ["O", 0.0009, 0.5421, 0.8683], ["O", 0.0254, 0.1956, 0.8104], ["O", 0.5234, 0.8508, 0.9271], ["O", 0.9805, 0.9606, 0.963], ["O", 0.8797, 0.1845, 0.5905], ["O", 0.9418, 0.7959, 0.7256], ["Nb", 0.1585, 0.9793, 0.6203], ["Sn", 0.9229, 0.9998, 0.8196], ["O", 0.2566, 0.6873, 0.6383], ["O", 0.0416, 0.2353, 0.6879], ["O", 0.1596, 0.3202, 0.7615], ["O", 0.8016, 0.147, 0.9601], ["O", 0.664, 0.0168, 0.8893], ["Nb", 0.0101, 0.7919, 0.6887], ["Nb", 0.9831, 0.841, 0.762], ["Nb", 0.0318, 0.312, 0.7811], ["O", 0.0274, 0.9082, 0.83], ["O", 0.3386, 0.1574, 0.5961], ["O", 0.14, 0.1229, 0.6401], ["O", 0.1388, 0.9898, 0.7676], ["O", 0.5317, 0.9843, 0.7896], ["Nb", 0.711, 0.9824, 0.7757], ["O", 0.2253, 0.7546, 0.808], ["O", 0.9339, 0.7067, 0.7919], ["O", 0.3481, 0.1961, 0.9637], ["Sn", 0.4912, 0.1747, 0.9413], ["O", 0.498, 0.0131, 0.5924], ["O", 0.9935, 0.4608, 0.7056], ["O", 0.9056, 0.2406, 0.9133], ["O", 0.8919, 0.4291, 0.6453], ["O", 0.63, 0.3104, 0.5898], ["O", 0.0514, 0.3174, 0.8673]]}, "definitions": "The barrier for holes is the channel's valence edge less the insulator's, and that for electrons is the insulator's conduction edge less the channel's. By our own rule, the glass's valence edge passes over one filled level for every 20 anions, which in oxides usually puts it 0.2 to 0.7 eV under the highest, and with nitrogen can put it further. Its conduction edge passes over up to as many empty levels that are spread over fewer than ten atoms.", "run_times": ["r²SCAN and HSE06 on the channel's crystal (4 atoms): 11 s on 16 vCPUs (Intel Xeon).", "melt, quench and vibrations of the glass with PET-MAD, 6 runs (102 atoms): 1,233 to 1,827 s each on 4 vCPUs (AMD EPYC, Intel Xeon).", "r²SCAN relaxation of the glass in the DFT code, 6 runs (102 atoms): 348 to 1,288 s each on 16 vCPUs (Intel Xeon).", "levels of the glass in the DFT code, once with HSE06 and twice with dielectric-dependent PBE0, 6 runs (102 atoms): 369 to 899 s each on 16 vCPUs (Intel Xeon).", "melt and quench of the insulator on the channel with PET-MAD, 10 runs (279 atoms): 1,299 to 2,410 s each on 16 vCPUs (AMD EPYC).", "r²SCAN relaxation of the stack in the DFT code, 10 runs (369 atoms): 455 to 1,884 s each on 16 vCPUs (Intel Xeon)."]}